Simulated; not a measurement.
{"material": "SrSnO₃/KSbO₃ on KSbO₃(001)", "family": "junctions of perovskite oxides", "design": {"substrate": "KSbO3", "face": "001", "first": "SrSnO3", "second": "KSbO3"}, "method": "PAW at 520 eV. Each layer is relaxed in r²SCAN as a strained bulk crystal. Its band edges are those of a dielectric-dependent hybrid, which is PBE0 with its share of exact exchange set once to the inverse of the layer's electronic permittivity in r²SCAN. r²SCAN adds the shifts from a finer k-mesh and from spin–orbit coupling. The potentials at the atoms of an r²SCAN superlattice line up the two layers, whose middles are held while the interfaces relax, and the barriers are the mean of its two interfaces'.", "check_against_measurements": {"summary": "The barrier for holes was compared with five measured junctions (Schafranek et al., 2011; Treske et al., 2015; Baniecki et al., 2017; Kim et al., 2019; Hoffmann et al., 2026), which are too few for a verdict. Two of the five are photoemission values that their authors think 0.3 and 0.4 eV too small, and two more junctions were left out since laboratories disagree. Its mean error was 0.58 eV in a value, more than the measured values' mean size of 0.34 eV, and 0.43 eV in a change between two junctions, which beats predicting no change (0.73 eV) only through one of the five. Two barriers calculated as 1.1 eV were measured as 0.16 and 0.30 eV, and one calculated as −0.54 eV as 0.15 eV. HSE06, which hadn't been chosen beforehand, did better on the same five, with 0.37 eV in a value and 0.16 eV in a change. The barrier for electrons did worse than predicting no change, with a mean error of 1.2 eV on six junctions, whose values were derived from valence offsets and gaps, or from tunnelling fits that their authors call underestimates (Kim et al., 2017 and 2019; Cho et al., 2021). Alloys and the gaps are unchecked.", "properties": {"barrier for holes": {"bar": "missed, with too few cases, an error in a change of 0.43 eV, against a bar of 0.35 and 0.73 for predicting no change, and an error in a value of 0.58 eV, against a bar of 0.17", "least_change_taken_as_resolved": "0.75 eV"}}, "failed": {"barrier for electrons": "an error in a change of 0.83 eV, against a bar of 0.13 and 0.27 for predicting no change"}}, "no_result": "A layer has next to no gap in r²SCAN, so it has no permittivity to set the hybrid by.", "run_times": ["r²SCAN relaxation of a strained layer in the DFT code, 4 runs (20 atoms): 31 to 68 s each on 16 vCPUs (AMD EPYC, Intel Xeon).", "r²SCAN bands and permittivity of a strained layer in the DFT code (20 atoms): 149 s on 16 vCPUs (Intel Xeon).", "r²SCAN bands and permittivity of a strained layer in the DFT code, with no result: 6 s on 16 vCPUs (AMD EPYC).", "r²SCAN relaxation of the superlattice (120 atoms): 261 s on 16 vCPUs (AMD EPYC)."]}